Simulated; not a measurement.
{"formula": "MgTi8O16", "space_group": "P1", "property": "orbital make-up of the electronic states", "method": {"name": "r²SCAN+U (U = 1.4 eV on Ti), with Löwdin's projections of the states", "program": "our DFT code", "known_error": "In our tests on eleven compounds of Cr to Ni, VASP's U, which acts on other orbitals than our DFT code's, gave the d states 1 to 9 points more of the valence edge, in one made the lowest empty state another band's, and moved the d states' centre up by up to 0.4 eV and the anion's p down by up to 0.6 in the five where those were compared, while another choice of orbitals often changes a share by 10 to 60% of itself."}, "notes": ["Our DFT code projects the states on free atoms' orbitals, made orthogonal by Löwdin's method, and our own script averages over energy, so counts and shares are approximate.", "A shell's centre is the mean energy of the middle 80% of its filled states, over all its element's atoms, and its marks are the means around their 10% and 90% points. Its count includes its share of the bonds, so a formally empty shell has one too.", "What a shell has below the lowest energy that is counted, as in the 2s bands of N, O and F, is left out, so its count can be short.", "Energies are from the valence-band top, and states are counted down to −12 eV. A shell may have gaps between its marks, so its centre is a mean and needn't be a level. Weight in a distant band can pull a mark far out, and the centre too.", "The U lowers the filled states of the shell that it acts on and raises the empty ones, so these figures depend on its size.", "The shares of the highest filled and the lowest empty state are means over any states that are degenerate with them. Those within 0.3 eV can differ, since a flatter band nearby can outweigh that state.", "The rest of the states lies in shells that aren't named, such as most elements' outer s, or in no orbital, as between the atoms. Most metals' empty p shells aren't projected on, so their neighbours' counts and shares take in part of that weight.", "The remaining notes are on the crystal's structure and ground state.", "r²SCAN+U can choose the wrong magnetic order, or give one to a crystal that really has none.", "A U can give moments to a compound with one d electron that really has none, as it does the metal SrVO₃, and VO₂, whose ions really pair."], "caution": "The crystal's structure or ground state is in some doubt; see the notes after the results.", "structure": {"cell": {"a": 5.18, "b": 5.609, "c": 9.327, "alpha": 88, "beta": 88.44, "gamma": 88.86}, "sites": [["Mg", "1a", 0.0053, 0.0032, -0.003], ["Ti", "1a", 0.1546, 0.695, 0.7562], ["Ti", "1a", 0.1611, 0.2163, 0.536], ["Ti", "1a", 0.398, 0.7384, 0.2684], ["Ti", "1a", 0.4486, 0.2617, 0.0321], ["Ti", "1a", 0.6375, 0.0108, 0.7685], ["Ti", "1a", 0.6467, 0.5223, 0.5282], ["Ti", "1a", 0.8928, 0.0298, 0.2945], ["Ti", "1a", 0.907, 0.5045, 0.0349], ["O", "1a", 0.0818, 0.7636, 0.1624], ["O", "1a", 0.0813, 0.2434, 0.138], ["O", "1a", 0.2189, 0.9871, 0.3895], ["O", "1a", 0.2422, 0.4882, 0.9108], ["O", "1a", 0.3419, 0.9946, 0.895], ["O", "1a", 0.3486, 0.4935, 0.4079], ["O", "1a", 0.4783, 0.2472, 0.6262], ["O", "1a", 0.4831, 0.7322, 0.6649], ["O", "1a", 0.5822, 0.5392, 0.1369], ["O", "1a", 0.5996, 0.0233, 0.1682], ["O", "1a", 0.7159, 0.7797, 0.3932], ["O", "1a", 0.7649, 0.2592, 0.914], ["O", "1a", 0.8534, 0.7585, 0.8888], ["O", "1a", 0.8461, 0.2798, 0.416], ["O", "1a", 0.9845, 0.5012, 0.6321], ["O", "1a", 0.9983, 0.0012, 0.665]], "relaxed_in": "r²SCAN+U (U = 1.4 eV on Ti)", "starting_structure": "a calculated one from the Materials Project"}, "values": {"filled_shells": {"Ti 3d": {"electrons_per_atom": 1.9, "centre_eV": -5.61, "lower_mark_eV": -7.2, "upper_mark_eV": -1.7}, "O 2p": {"electrons_per_atom": 5.0, "centre_eV": -5.19, "lower_mark_eV": -7.0, "upper_mark_eV": -3.5}}, "shares_within_0.3_eV_of_the_valence_band_top_percent": {"Ti 3d": 87, "O 2p": 11, "the rest": 1}, "shares_within_0.3_eV_of_the_conduction_band_bottom_percent": {"Ti 3d": 91, "O 2p": 7, "the rest": 2}, "shares_of_the_highest_filled_state_percent": {"Ti 3d": 86, "O 2p": 13, "the rest": 1}, "shares_of_the_lowest_empty_state_percent": {"Ti 3d": 94, "O 2p": 5, "the rest": 1}, "other_spins_edge_below_the_valence_band_top_eV": 2.78, "other_spins_edge_above_the_conduction_band_bottom_eV": 0.07, "top_and_bottom_have_opposite_spins": false}, "ground_state": {"method": "r²SCAN+U", "program": "our DFT code", "energy_above_hull_meV_per_atom": 56, "magnetic_order": "ferromagnetic", "kind_of_order_is_decided_in_this_method": false}, "notes_on_the_results": {"notes": ["The remaining notes are on the crystal's structure and ground state.", "The magnetic order is undecided, since the lowest states are too close to rank with confidence.", "The electrons with a U may settle in several states, and this is the lowest that a search found in this cell."]}, "run_times": {"this_property": ["Our DFT code, r²SCAN+U single point with density of states (25 atoms, 120 k-points, 660-point k-mesh for the density of states, spin-polarised): 9.5 min on 16 vCPUs (AMD EPYC)."]}}